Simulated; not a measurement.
{"formula": "In2Ta3Cl9", "space_group": "C2/m", "property": "doping limits", "method": {"name": "r²SCAN+rVV10 supercells of the charged native defects, at one k-point, corrected for their size, and set against HSE06's band edges", "program": "VASP 6.6.1, with our DFT code for the band edges and the permittivity, and pydefect 0.10.1 for the correction", "known_error": "Where two crystals' limits differed by 0.75 eV or more, the one with the lower value had reached the higher measured carrier density in 26 of 26 p-type pairs, mostly against three oxides, and 36 of 47 n-type ones, and in wide gaps the limits can be too hopeful by 0.7 eV or more."}, "notes": ["A limit is the Fermi level at which the first of these native defects costs nothing, and says nothing of whether a dopant dissolves or is shallow. The growth may be as rich in Cl as the element is at 0 K, and isn't limited by the hot gas.", "The remaining notes are on the crystal's structure and ground state.", "The gap of a halide in r²SCAN+rVV10 is typically 25 to 35% too narrow, by our tests.", "With spin–orbit coupling a gap in r²SCAN+rVV10 is usually too narrow, so it needn't be nearer the real one than the gap without."], "values": {"host_band_gap_eV": 1.67, "p_type_limit_above_valence_band_eV": -0.41, "n_type_limit_below_conduction_band_eV": 1.02, "growth_for_these_limits": "the best for each doping"}, "structure": {"cell": {"a": 11.067, "b": 14.834, "c": 9.483, "beta": 117.2}, "sites": [["In", "8j", 0.1007, 0.1477, 0.34], ["Ta", "4i", 0.3992, 0, 0.1345], ["Ta", "8j", 0.1274, 0.4035, 0.1417], ["Cl", "4g", 0, 0.2686, 0], ["Cl", "4i", 0.1908, 0, 0.6609], ["Cl", "4i", 0.2698, 0, 0.3022], ["Cl", "8j", 0.033, 0.3838, 0.3294], ["Cl", "8j", 0.2096, 0.2218, 0.6745], ["Cl", "8j", 0.2288, 0.1163, 0.9908]], "relaxed_in": "r²SCAN+rVV10", "starting_structure": "a calculated one from the Materials Project"}, "ground_state": {"method": "r²SCAN+rVV10", "program": "our DFT code", "energy_above_hull_meV_per_atom": 0, "magnetic_order": "none"}, "notes_on_the_results": {"notes": ["The limits are from vacancies of In, Ta and Cl; interstitial In, Ta and Cl; the antisites In on Ta, In on Cl, Ta on In, Ta on Cl, Cl on In and Cl on Ta. Of the sites of Cl, only three were calculated. Net charges are in brackets, with any spin. The elements' usual charges are no guide here, so each is taken with its electrons paired at growing charges of both signs, up to one that is too great for it, and beyond 4 only as far as its ions' full charges lead. Unpaired electrons are tried where one of those states has a level for them. A listed state needn't be the defect's stable one anywhere in the gap, and at a high charge may include carriers that the host traps beside it. A defect that rebuilds its bonds in a way that wasn't calculated may cost less, which would make a limit too hopeful. The supercell has 56 atoms, and its images lie 11.1 Å apart. There, at one mean-value k-point, away from Γ, VASP relaxed 222 defect structures with PBEsol, and then, with r²SCAN+rVV10, each defect's best at each charge that it held. A relaxation stops, often at its first step in the second functional, once it is predicted to gain under 4 meV more in the first or 8 meV in the second, and that gain is counted. One that runs out of steps may have up to 50 meV left. The size correction (after Kumagai and Oba) uses a static permittivity of 9.7 to 12.4 by axis.", "Aligned by the mean electrostatic potential, HSE06's valence-band top lies 0.12 eV below r²SCAN+rVV10's, and its conduction-band bottom 0.27 eV above r²SCAN+rVV10's, whose gap is 1.28 eV with the supercell's settings. These values leave out spin–orbit coupling, which narrows the ground state's gap by 0.12 eV. The chemical potentials are bounded by the crystal's competing phases, calculated in our DFT code with r²SCAN+rVV10 at 0 K. Any lower form of its own formula is ignored.", "p-type limit: −0.41 eV, counted from the valence-band top into the gap, and so inside the band. Only with the Fermi level there would interstitial In (+) cost nothing. This is in the growth that favours p-type doping most, with chemical potentials, counted from the elements at 0 K, of −0.15 eV for In, −0.83 eV for Ta and −1.90 eV for Cl, in equilibrium with solid In₇Cl₉ from the Materials Project and solid InTa₆Cl₁₈ (structure by analogy). The limit depends on how stable solid InTa₆Cl₁₈ really is, for which only a predicted structure was used.", "In that growth, with the Fermi level at the valence-band top, the formation energies, in the order in which the donors would pin it, are 0.41 eV for interstitial In (+), 1.51 eV for In on Cl (2+), 0.87 eV for the Cl vacancy (+), 5.72 eV for Ta on In (4+), 7.54 eV for interstitial Ta (5+), 6.36 eV for Ta on Cl (4+), 1.62 eV for In on Cl (+, spin 1/2), 5.42 eV for Ta on Cl (3+, spin 1/2), 5.48 eV for interstitial Ta (3+, spin 1), 4.53 eV for Ta on In (2+), 4.79 eV for Ta on Cl (2+), 5.09 eV for interstitial Ta (2+, spin 3/2), 3.74 eV for interstitial Ta (+), 4.24 eV for Ta on In (+, spin 1/2) and 4.85 eV for Ta on Cl (+, spin 1/2). Where a defect costs more at a greater charge, by these energies it never takes that charge with the Fermi level in the gap. Interstitial In (+) has 6 Cl at 3.09 to 3.14 Å and 4 In at 3.74 to 3.77 Å.", "n-type limit: 1.02 eV, counted from the conduction-band bottom into the gap. With the Fermi level there, the In vacancy (−) costs nothing. This is in the growth that favours n-type doping most, with chemical potentials, counted from the elements at 0 K, of 0.00 eV for In, −0.58 eV for Ta and −2.02 eV for Cl, in equilibrium with elemental In and solid In₇Cl₉ from the Materials Project.", "In that growth, with the Fermi level at the conduction-band bottom, the formation energies, in the order in which the acceptors would pin it, are −1.02 eV for the In vacancy (−), −1.19 eV for Cl on In (2−), −0.52 eV for interstitial Cl (−), −0.29 eV for interstitial Cl (2−, spin 1/2), 0.10 eV for In on Ta (2−), 0.18 eV for the Ta vacancy (3−), 0.53 eV for the Ta vacancy (4−, spin 1/2), 1.32 eV for the Ta vacancy (5−), 0.76 eV for the Ta vacancy (2−, spin 1/2), 1.33 eV for Cl on Ta (3−, spin 1/2), 0.97 eV for Cl on Ta (2−), 1.57 eV for In on Cl (3−, spin 1/2), 1.60 eV for interstitial In (3−), 1.10 eV for In on Cl (2−), 2.34 eV for Cl on Ta (4−), 1.18 eV for interstitial In (2−, spin 1/2), 2.55 eV for In on Cl (4−), 0.77 eV for In on Ta (−, spin 1/2), 1.05 eV for the Cl vacancy (−), 4.60 eV for Ta on Cl (4−), 1.19 eV for interstitial In (−, spin 1), 6.61 eV for Ta on In (5−, spin 1/2), 1.32 eV for In on Cl (−, spin 1/2), 5.55 eV for Ta on In (4−, spin 1), 4.40 eV for Ta on Cl (3−, spin 1/2), 6.19 eV for interstitial Ta (4−, spin 1/2), 1.81 eV for the Ta vacancy (−, spin 1), 1.85 eV for Cl on Ta (−, spin 1/2), 5.88 eV for Ta on In (3−, spin 3/2), 5.99 eV for interstitial Ta (3−, spin 1), 4.28 eV for interstitial Ta (2−, spin 1/2), 4.71 eV for Ta on Cl (2−), 5.21 eV for Ta on In (2−), 4.00 eV for interstitial Ta (−, spin 1), 4.49 eV for Ta on Cl (−, spin 1/2) and 4.53 eV for Ta on In (−, spin 1/2). Where a defect costs more at a greater charge, by these energies it never takes that charge with the Fermi level in the gap. For a lower form of interstitial Ta (3−, spin 1), a lower form of Ta on In (2−), a lower form of Ta on In (4−, spin 1) and Cl on Ta (6−) there is only a rough estimate from PBEsol, by which each would pin the Fermi level later. Around the In vacancy (−), its 5 nearest Cl (at first 2.90 to 3.50 Å away) move by under 0.05 Å on average.", "The In vacancy (+), the Ta vacancy (+), the Ta vacancy (3+), the Ta vacancy (2+), the Cl vacancy (3+), the Cl vacancy (2+), interstitial In (3+), interstitial In (2+), interstitial Ta (4+), interstitial Cl (+), In on Ta (2+), In on Ta (+), In on Cl (4+), In on Cl (3+), Ta on In (3+), Ta on Cl (6+), Ta on Cl (5+), Cl on In (2+), Cl on In (+), Cl on Ta (2+) and Cl on Ta (+) are left out, since each doesn't hold that charge here, and takes electrons from the valence band or from distant atoms. The In vacancy (3−), the In vacancy (2−), the Cl vacancy (3−), the Cl vacancy (2−), interstitial Cl (3−), In on Ta (4−), In on Ta (3−), Cl on In (4−) and Cl on In (3−) are left out, since each doesn't hold that charge here, and gives electrons to the conduction band or to distant atoms. Whether a defect holds a charge was tested only in PBEsol or r²SCAN, so a state that is left out might be held with the Fermi level between r²SCAN's band edge and HSE06's. The p-type limit lies beyond r²SCAN's own band edge, so such a state could pin the Fermi level sooner. A hole or an electron in a wide orbital that is made of a band's own states is taken to move with that band's edge from r²SCAN to HSE06. The formation energies above include that change, which is 0.24 eV for interstitial Ta (5+), 0.24 eV for Ta on In (4+), 0.27 eV for interstitial Ta (2−, spin 1/2), 0.27 eV for interstitial Cl (2−, spin 1/2), 0.54 eV for In on Cl (4−), 0.54 eV for Ta on In (2−), 0.27 eV for Ta on In (4−, spin 1), 0.27 eV for Ta on In (−, spin 1/2), 0.54 eV for Ta on In (3−, spin 3/2), 0.80 eV for Ta on In (5−, spin 1/2), 0.54 eV for Ta on Cl (2−) and 0.54 eV for Cl on Ta (4−)."]}, "run_times": {"this_property": ["Our DFT code, r²SCAN single point (28 atoms, 16 k-points): 22 s on 4 vCPUs (AMD EPYC).", "Our DFT code, r²SCAN single point (28 atoms, 60 k-points): 17 s on 16 vCPUs (AMD EPYC).", "Our DFT code, r²SCAN single point with band energies, 2 runs (28 atoms, 16 k-points): 15 s (bands at 15 k-points) and 21 s (bands at 45 k-points) on 16 vCPUs (AMD EPYC).", "Our DFT code, HSE06 single point with band energies (28 atoms, 3×3×3 k-mesh, bands at 3 k-points): 4.2 min on 32 vCPUs (AMD EPYC).", "Our DFT code, r²SCAN single point with band energies (28 atoms, 36 k-points, bands at 4 k-points): 8 s on 16 vCPUs (AMD EPYC).", "Our DFT code, r²SCAN DFPT Γ-point phonons, permittivity and Born charges with their ground state (28 atoms, 36 k-points, further k-points of its own for the field's response): 3.1 min on 16 vCPUs (AMD EPYC).", "pydefect, finite-size charge corrections, 285 runs: 2 to 4 s each on 4 vCPUs, summing to 12 min.", "Its runs, timed or not, include those on the perfect crystal, and any on an element, but not those behind its hull of competing phases."]}}